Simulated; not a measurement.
{"formula": "Mg6TiO8", "space_group": "Fm-3m", "property": "point defect", "of": {"defect": "Nb on Ti's site"}, "method": {"name": "DD-RSH-CAM supercell at one k-point, with the atoms held where r²SCAN left them after a search in PBEsol, and corrected for its size", "program": "VASP 6.6.1, with our DFT code for the band gap and the permittivities, and pydefect 0.10.1 for the correction", "known_error": "Seventeen donors' levels were 0.19 eV from measured ones on average, but the six deeper than 0.1 eV were 0.4 off and the worst 1.7."}, "notes": ["Charges from +1 to −1 were calculated, in a supercell of 90 atoms whose images lie 10.3 Å apart. There, at one mean-value k-point, away from Γ, VASP relaxed ten defect structures with PBEsol, and then, with r²SCAN, the best at each charge that the defect held. A relaxation stops, often at its first step in the second functional, once it is predicted to gain under 4 meV more in the first or 8 meV in the second, and that gain is counted. One that runs out of steps may have up to 50 meV left. The size correction (after Kumagai and Oba) uses a static permittivity of 11.9.", "Only the nearest neighbours are listed, so longer bonds may be left out.", "The remaining notes are on the crystal's structure and ground state.", "In a wide-gap oxide of Ti, V, Nb, Ta, Mo or W, the gap in r²SCAN is typically 0 to 15% below the measured edge of absorption, by our tests."], "caution": "Some of these results are doubtful; see the notes after them.", "structure": {"cell": {"a": 8.427}, "sites": [["Mg", "24d", 0, 0.25, 0.25], ["Ti", "4a", 0, 0, 0], ["O", "8c", 0.25, 0.25, 0.25], ["O", "24e", 0.2319, 0, 0]], "relaxed_in": "r²SCAN", "starting_structure": "a calculated one, made by putting other elements into a structure from the Materials Project or the Crystallography Open Database and relaxing it with the learned potential PET-OMat"}, "values": {"host_band_gap_eV": 7.76, "stable_charges": [1, 0], "transition_levels": [{"charges": "+1/0", "above_valence_band_eV": 5.21, "below_conduction_band_eV": 2.55}]}, "ground_state": {"method": "r²SCAN", "program": "our DFT code", "energy_above_hull_meV_per_atom": 32, "magnetic_order": "none"}, "notes_on_the_results": {"notes": ["VASP then ran DD-RSH-CAM on two of the defect's structures and on the perfect cell, with the atoms held. Those are the states that were stable in r²SCAN or might become so, with any other spin that lay lowest in PBEsol but that neither of the two could hold, and the hybrid hasn't tested any other charge. The valence-band top is the perfect cell's highest level, moved by r²SCAN's step from its k-point to the true top, and the gap of 7.8 eV is DD-RSH-CAM's by our DFT code. DD-RSH-CAM's share of exact exchange falls from 100% at short range to 30% at long range, which is the inverse of the crystal's electronic permittivity, and is half way between at 0.3 Å. Where a band edge is made of d levels whose shell isn't full, DD-RSH-CAM's gap can be far too wide: by 1 to 3 eV in the monoxides from MnO to NiO (Liu et al., 2020, J. Phys.: Condens. Matter 32, 015502). In our tests it is 0.7 eV too wide in TiO₂, whose shell is empty, and in LiCoO₂, whose cobalt has no moment, it is 6.5 eV where HSE06 gives 4.2.", "As the Fermi level rises through the gap, the defect's charge goes from +1 to 0. (+1/0) lies 5.21 eV above the valence-band top and 2.55 eV below the conduction-band bottom. No negative state was found to be stable in the gap.", "Counting from the valence-band top, the study from r²SCAN's energies, in HSE06's gap of 5.5 eV, has (+1/0) at 4.33 eV. That puts (+1/0) 1.14 eV below HSE06's conduction-band bottom.", "At a charge of +1, it has 6 O at 1.99 Å, where Ti had 6 O at 1.95 Å. At a charge of 0, with one unpaired electron and 85% of the atoms' spin on one Nb, it has 6 O at 2.00 to 2.08 Å, where Ti had 6 O at 1.95 Å.", "Where Nb has a partly filled d or f shell, its levels are less sure, since its structures and spins come from semilocal functionals, and a hybrid too can misplace such a shell. At a charge of −1 the extra electrons spread widely from each of the search's usual starting structures that settled in PBEsol, whose conduction band lies too low. A DX centre isn't ruled out."]}, "run_times": {"this_property": ["Our DFT code, r²SCAN DFPT permittivity and Born charges with their ground state (15 atoms, 4×4×4 k-mesh, further k-points of its own for the field's response): 9 s on 4 vCPUs (AMD EPYC).", "Our DFT code, RPA@r²SCAN dielectric matrix at one q-point with its ground state (15 atoms, 4 k-points, 1,343 empty bands, 150 eV screening cutoff): 11 s on 16 vCPUs (AMD EPYC).", "Our DFT code, DD-RSH-CAM single point (15 atoms, 4×4×4 k-mesh): 15 s on 16 vCPUs (AMD EPYC).", "Our DFT code, DD-RSH-CAM's screened stand-in single point with band energies (15 atoms, 4×4×4 k-mesh, bands at 1 k-point): 23 s on 16 vCPUs (AMD EPYC).", "Our DFT code, r²SCAN single point (15 atoms, 4×4×4 k-mesh): 7 s on 4 vCPUs (AMD EPYC).", "Our DFT code, HSE06 single point with band energies (15 atoms, 4×4×4 k-mesh, bands at 1 k-point): 16 s on 16 vCPUs (AMD EPYC).", "Our DFT code, r²SCAN single point with band energies (15 atoms, 5×5×5 k-mesh, bands at 4 k-points): 6 s on 4 vCPUs (AMD EPYC).", "Our DFT code, r²SCAN DFPT Γ-point phonons, permittivity and Born charges with their ground state (15 atoms, 4×4×4 k-mesh, further k-points of its own for the field's response): 20 s on 16 vCPUs (AMD EPYC).", "pydefect, finite-size charge corrections, 11 runs: 2 to 4 s each on 4 vCPUs, summing to 27 s.", "Its runs, timed or not, include those on the perfect crystal, and the semilocal search for the defect's structures."]}}